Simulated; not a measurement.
{"formula": "HfAl3", "space_group": "Pm-3m", "property": "Bader charges", "method": {"name": "r²SCAN, with Bader's analysis of the density", "program": "our DFT code", "known_error": "In our tests on over 100 crystals, our DFT code's and VASP's mean charges of an element differed by 0.01 e in the median, and by about 0.3 e at most, in perchlorates, where our DFT code's match a calculation with all the electrons."}, "notes": ["A Bader charge is not an oxidation state: in a salt it's usually smaller, and in an alloy it also counts how the atoms share the space.", "Our own script averages the atoms' charges, and gives any maximum of the density on a bond between two like atoms of a non-metal or metalloid to those atoms.", "Electrons between the atoms, as in an electride, count as an atom's unless the density has a maximum there.", "The values leave out spin–orbit coupling."], "caution": "The crystal's structure or ground state is in some doubt; see the notes after the results.", "values": {"mean_charges_e": {"Hf": 0.68, "Al": -0.23}, "mean_basin_volumes_Å3": {"Hf": 17.1, "Al": 16.6}}, "structure": {"cell": {"a": 4.062}, "sites": [["Hf", "1a", 0, 0, 0], ["Al", "3c", 0, 0.5, 0.5]], "relaxed_in": "r²SCAN", "starting_structure": "a calculated one from the Open Quantum Materials Database"}, "ground_state": {"method": "r²SCAN", "program": "our DFT code", "energy_above_hull_meV_per_atom": 30, "magnetic_order": "none"}, "notes_on_the_results": {"notes": ["The remaining notes are on the crystal's structure and ground state.", "The crystal lies 30 meV per atom above another structure of this formula, one from the Materials Project in space group I4/mmm."]}, "run_times": {"this_property": ["Our DFT code, r²SCAN single point with Bader charges (4 atoms, 3,456 k-points): 7 s on 4 vCPUs (AMD EPYC)."]}}